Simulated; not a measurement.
{"formula": "Ni8Zn2In", "space_group": "C2/m", "property": "electric field gradients and quadrupole couplings", "method": {"name": "r²SCAN", "program": "our DFT code", "known_error": "In our tests on 74 crystals, none a known magnet or with a U, 83 quadrupole couplings lay typically 10% from the measured ones, but small ones can be far off, and in four salts with nearly degenerate d orbitals Fe's Mössbauer splittings were mostly 1.6 to 3 times too large."}, "notes": ["The gradients are for atoms at rest. Vzz is the tensor's principal value of largest size. A coupling is the size of eQVzz/h, for the isotope's tabulated quadrupole moment Q (Stone, IAEA, INDC(NDS)-0833, 2021). A site's number counts its element's sites in the structure's order.", "Spin–orbit coupling is left out, which can move the gradients at and beside In. In our tests it moved some heavy elements' by next to nothing, and Bi's in Bi₂Se₃ by over half.", "The gradient at Ni1, Ni2, Ni3 and Ni4 is less sure than the known error says. In our repeats of gradients over 0.3 × 10²¹ V/m² that passed our other checks, our DFT code's and VASP's sizes differed by over a quarter at 17 of 48 sites of Ni and 12 of 44 of Ir, against 4% of all others.", "The gradients are those of the magnetic state, whose order, uneven filling of the orbitals or slight distortion can give a site a gradient or an asymmetry that the structure's symmetry forbids. Where it makes a site's atoms differ, the largest is given. An NQR line leaves out the hyperfine field of that order, which would split it."], "caution": "Some of these results are doubtful; see the notes after them.", "structure": {"cell": {"a": 12.919, "b": 3.623, "c": 5.685, "beta": 105.47}, "sites": [["Ni", "4i", 0.0921, 0, 0.4673], ["Ni", "4i", 0.1849, 0, 0.91], ["Ni", "4i", 0.3582, 0, 0.8072], ["Ni", "4i", 0.4543, 0, 0.2871], ["Zn", "4i", 0.2736, 0, 0.3554], ["In", "2a", 0, 0, 0]], "relaxed_in": "r²SCAN", "starting_structure": "a calculated one from the Alexandria database"}, "values": {"sites": {"Ni1": {"Vzz_1e21_V_per_m2": -0.55, "asymmetry": 0.03, "isotope": "61Ni", "quadrupole_coupling_size_MHz": 2.14, "highest_NQR_line_MHz": 1.07}, "Ni2": {"Vzz_1e21_V_per_m2": -0.63, "asymmetry": 0.87, "isotope": "61Ni", "quadrupole_coupling_size_MHz": 2.48, "highest_NQR_line_MHz": 1.39}, "Ni3": {"Vzz_1e21_V_per_m2": 1.69, "asymmetry": 0.85, "isotope": "61Ni", "quadrupole_coupling_size_MHz": 6.63, "highest_NQR_line_MHz": 3.7}, "Ni4": {"Vzz_1e21_V_per_m2": -1.14, "asymmetry": 0.06, "isotope": "61Ni", "quadrupole_coupling_size_MHz": 4.47, "highest_NQR_line_MHz": 2.24}, "Zn": {"Vzz_1e21_V_per_m2": -1.26, "asymmetry": 0.47, "isotope": "67Zn", "quadrupole_coupling_size_MHz": 3.7, "highest_NQR_line_MHz": 1.07}, "In": {"Vzz_1e21_V_per_m2": 1.67, "asymmetry": 0.55, "Vzz_axis": "along b", "isotope": "115In", "quadrupole_coupling_size_MHz": 31.2, "highest_NQR_line_MHz": 5.08}}}, "ground_state": {"method": "r²SCAN", "program": "our DFT code", "energy_above_hull_meV_per_atom": 60, "magnetic_order": "ferromagnetic", "kind_of_order_is_decided_in_this_method": false}, "notes_on_the_results": {"notes": ["By Löwdin's projections, In's p orbital along the axis of Vzz holds 0.89 electrons, and the two across it 0.96 each on average. These counts move charge from anions to cations, so they compare only between sites with like neighbours, and to about 0.03 electron. In our tests an imbalance of under 0.2 electron followed the gradient poorly.", "At Ni1, Ni2, Ni3, Ni4 and Zn, a coarser mesh of k-points may change the gradient by up to a quarter, or by 0.04 × 10²¹ V/m² where it is small.", "Where the asymmetry is near 1, Vzz's sign and axis say little.", "The remaining notes are on the crystal's structure and ground state.", "The magnetic order is undecided, since the lowest states are too close to rank with confidence. DFT often gives a metal weak moments that the real one lacks, so this one's may not be real."]}, "run_times": {"this_property": ["Our DFT code, r²SCAN single point with electric field gradients, 2 runs (11 atoms, spin-polarised): 1.9 min (800 k-points) and 2.4 min (1,440 k-points) on 16 vCPUs (AMD EPYC).", "Our DFT code, r²SCAN single point (11 atoms, 800 k-points, spin-polarised): 1.9 min on 16 vCPUs (AMD EPYC).", "Together these used 99 vCPU-minutes."]}}